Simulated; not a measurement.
{"series": "interstitial Ga in a stack of amorphous Al₂O₃ on amorphous InGaZn₄O₇, by its depth at interface 1, amorphous InGaZn₄O₇ under amorphous Al₂O₃", "what_changes": "its depth, and with it the local bonds and strain, and the potential of any built-in field, which in a glass is an accident of this small cell", "about": "These values are gathered from the members' own records, and the series may have further members that aren't given here. A pair of members is compared in the methods that have both. The methods disagree on it if two put it in opposite orders, each by more than any stated margin, and it's otherwise too close to tell if one is within that margin. Signs are counted likewise. A percentage is null where the mean size is within the margin. Agreement between methods doesn't show that they're right.", "quantities": [{"quantity": "the formation energy of charge +3, in eV, with atoms exchanged with their elements and the Fermi level at the valence edge of amorphous InGaZn₄O₇", "methods_and_checks": ["Plane-wave PAW DFT, with waves that fade out about a cutoff of 510 eV and end at 561, the one k-point (¼, ¼, ¼) and 0.01 eV of Gaussian smearing. The meta-GGA r²SCAN and the screened hybrid HSE06 each relaxed all the atoms, at a fixed lattice. Each cell is a periodic stack of 200 to 350 atoms or so, and a charge's images are corrected for in a model of layered dielectrics. Each charge has the lowest form that a search found near that site with the charge kept at the defect. Where a level lies outside the stack's gap, one of its charges is only metastable, and may lie several eV over a form that gives its carrier to the bands. A layer's band edges are calculated apart, in the same functional on a k-mesh, and lined up by the potential at its inner atoms. They are the bulk material's, and lack a thin layer's confinement, though a monolayer's are those of the lone sheet. A crystal's have r²SCAN's shift from spin–orbit coupling, which nothing else has, and a glass's lie in the tails of its bands. Against 10 measured levels of dangling bonds at Si and SiC under SiO₂, HSE06 was 0.58 eV off on average (28% of the gap). That failed our check, as it did no better between like cases than predicting no change. On Si its +1/0 levels were on average 0.31 eV too low (28%), and its 0/−1 levels 0.13 eV too high (12%). On SiC those of a C adatom over a second-layer C, which may not be the measured centre, were 2.01 eV too high (62%). Against 46 measured levels of main-group defects in bulk crystals, placed in the middle of such stacks' channels, HSE06 gave a value for 43, and was 0.13 eV off on average (7% of the gap). That missed our marks, but beat predicting no change between like cases. Against 24 measured levels of transition metals placed likewise, HSE06 was 0.18 eV off on average (13% of the gap). That passed our check. Against 9 measured levels in insulators, which are less surely assigned, HSE06 gave a value for 7, and was 0.54 eV off on average (8% of the insulator's calculated gap), mostly too low. That missed our marks, but beat predicting no change between like cases. Against 36 measured valence offsets at insulators, HSE06 was 0.73 eV off on average (36% of their size), mostly too low. That missed our marks, but beat predicting no change between like cases. HSE06's isotropic hyperfine couplings were a median of 22% from 9 measured ones. That missed our marks, but beat predicting no change between like cases."], "members": [{"member": "6.7 Å into the amorphous InGaZn₄O₇ from interface 2, amorphous InGaZn₄O₇ over amorphous Al₂O₃ (started beside O90)", "note": "In HSE06 these atoms have left their sites in the clean stack, by up to 2.0 Å: in charge +3, O88. The energies and levels of such a charge include that rearrangement. In HSE06's charge +3 the added atom has pushed one of the stack's own over 2 Å away. The place given is the added atom's, and the trap may lie several Å from it. A cell of twice the area moves HSE06's energy of charge +3 by +0.53 eV, so the values aren't converged to better than that. In a cell of twice the area, charge +3 relaxed to other bonds, which is part of its change there.", "HSE06": -8.85, "HISS": -10.84, "r²SCAN": -6.14}, {"member": "1.0 Å into the amorphous InGaZn₄O₇ from interface 1, amorphous InGaZn₄O₇ under amorphous Al₂O₃ (started beside O255)", "note": "In HSE06 these atoms have left their sites in the clean stack, by up to 2.5 Å: in charge +3, Zn61. The energies and levels of such a charge include that rearrangement. In HSE06's charge +3 the added atom has pushed one of the stack's own over 2 Å away. The place given is the added atom's, and the trap may lie several Å from it. A cell of twice the area moves HSE06's energy of charge +3 by +0.20 eV, so the values aren't converged to better than that.", "HSE06": -6.55, "HISS": -8.15, "r²SCAN": -4.13}, {"member": "1.0 Å into the amorphous InGaZn₄O₇ from interface 1, amorphous InGaZn₄O₇ under amorphous Al₂O₃ (started beside O123)", "note": "In HSE06 these atoms have left their sites in the clean stack, by up to 2.5 Å: in charge +3, Zn61. The energies and levels of such a charge include that rearrangement. In HSE06's charge +3 the added atom has pushed one of the stack's own over 2 Å away. The place given is the added atom's, and the trap may lie several Å from it. A cell of twice the area moves HSE06's energy of charge +3 by +0.21 eV and +2 by -0.21 eV, so the values aren't converged to better than that.", "HSE06": -6.55, "HISS": -8.15, "r²SCAN": -4.13}, {"member": "1.0 Å into the amorphous InGaZn₄O₇ from interface 1, amorphous InGaZn₄O₇ under amorphous Al₂O₃ (started beside O215)", "note": "In HSE06 these atoms have left their sites in the clean stack, by up to 2.0 Å: in charge +3, +2 and +1, Ga4. The energies and levels of such a charge include that rearrangement. In HSE06's charge +2 and +1 the stack has rebonded well beyond the defect, and an atom over 5 Å away has moved by over 1 Å. Its energy and levels include that rearrangement. In HSE06's charge +3, +2 and +1 the added atom has displaced one of the stack's own, which leaves Ga4 as the interstitial. ", "HSE06": -7.8, "HISS": -9.63, "r²SCAN": -5.24}, {"member": "4.0 Å into the amorphous Al₂O₃ from interface 1, amorphous InGaZn₄O₇ under amorphous Al₂O₃ (started beside O101)", "HSE06": -6.91, "HISS": -8.8, "r²SCAN": -4.27}, {"member": "4.7 Å into the amorphous Al₂O₃ from interface 1, amorphous InGaZn₄O₇ under amorphous Al₂O₃ (started beside O250)", "note": "Its own record counts from the other face of amorphous InGaZn₄O₇, whose edge differs by -0.40 eV in HSE06. In HSE06 these atoms have left their sites in the clean stack, by up to 2.4 Å: in charge +3, Al160. The energies and levels of such a charge include that rearrangement. In HSE06's charge +3 the added atom has pushed one of the stack's own over 2 Å away. The place given is the added atom's, and the trap may lie several Å from it. In HSE06's charge +3 the atoms that have moved or rebonded reach nearly or right across the cell, so that form may need its own periodic images. ", "HSE06": -7.54, "HISS": -9.25, "r²SCAN": -4.93}], "agreement": {"margin": 0.05, "all methods": {"on_each_member's_sign": {"agree": 6, "disagree": 0}, "on_each_pair's_order": {"agree": 14, "disagree": 0, "too_close_to_tell": 1}}, "HISS against HSE06": {"on_each_member's_sign": {"agree": 6, "disagree": 0}, "on_each_pair's_order": {"agree": 14, "disagree": 0, "too_close_to_tell": 1}, "mean_difference": -1.77, "mean_absolute_difference_as_percent_of_the_mean_size": 24.0, "mean_absolute_difference_in_changes_between_members_as_percent_of_their_mean_size": 18.5}, "r²SCAN against HSE06": {"on_each_member's_sign": {"agree": 6, "disagree": 0}, "on_each_pair's_order": {"agree": 14, "disagree": 0, "too_close_to_tell": 1}, "mean_difference": 2.56, "mean_absolute_difference_as_percent_of_the_mean_size": 34.8, "mean_absolute_difference_in_changes_between_members_as_percent_of_their_mean_size": 13.6}}}, {"quantity": "the formation energy of charge +2, in eV, with atoms exchanged with their elements and the Fermi level at the valence edge of amorphous InGaZn₄O₇", "methods_and_checks": ["Plane-wave PAW DFT, with waves that fade out about a cutoff of 510 eV and end at 561, the one k-point (¼, ¼, ¼) and 0.01 eV of Gaussian smearing. The meta-GGA r²SCAN and the screened hybrid HSE06 each relaxed all the atoms, at a fixed lattice. Each cell is a periodic stack of 200 to 350 atoms or so, and a charge's images are corrected for in a model of layered dielectrics. Each charge has the lowest form that a search found near that site with the charge kept at the defect. Where a level lies outside the stack's gap, one of its charges is only metastable, and may lie several eV over a form that gives its carrier to the bands. A layer's band edges are calculated apart, in the same functional on a k-mesh, and lined up by the potential at its inner atoms. They are the bulk material's, and lack a thin layer's confinement, though a monolayer's are those of the lone sheet. A crystal's have r²SCAN's shift from spin–orbit coupling, which nothing else has, and a glass's lie in the tails of its bands. Against 10 measured levels of dangling bonds at Si and SiC under SiO₂, HSE06 was 0.58 eV off on average (28% of the gap). That failed our check, as it did no better between like cases than predicting no change. On Si its +1/0 levels were on average 0.31 eV too low (28%), and its 0/−1 levels 0.13 eV too high (12%). On SiC those of a C adatom over a second-layer C, which may not be the measured centre, were 2.01 eV too high (62%). Against 46 measured levels of main-group defects in bulk crystals, placed in the middle of such stacks' channels, HSE06 gave a value for 43, and was 0.13 eV off on average (7% of the gap). That missed our marks, but beat predicting no change between like cases. Against 24 measured levels of transition metals placed likewise, HSE06 was 0.18 eV off on average (13% of the gap). That passed our check. Against 9 measured levels in insulators, which are less surely assigned, HSE06 gave a value for 7, and was 0.54 eV off on average (8% of the insulator's calculated gap), mostly too low. That missed our marks, but beat predicting no change between like cases. Against 36 measured valence offsets at insulators, HSE06 was 0.73 eV off on average (36% of their size), mostly too low. That missed our marks, but beat predicting no change between like cases. HSE06's isotropic hyperfine couplings were a median of 22% from 9 measured ones. That missed our marks, but beat predicting no change between like cases."], "members": [{"member": "1.0 Å into the amorphous InGaZn₄O₇ from interface 1, amorphous InGaZn₄O₇ under amorphous Al₂O₃ (started beside O215)", "note": "In HSE06 these atoms have left their sites in the clean stack, by up to 2.0 Å: in charge +3, +2 and +1, Ga4. The energies and levels of such a charge include that rearrangement. In HSE06's charge +2 and +1 the stack has rebonded well beyond the defect, and an atom over 5 Å away has moved by over 1 Å. Its energy and levels include that rearrangement. In HSE06's charge +3, +2 and +1 the added atom has displaced one of the stack's own, which leaves Ga4 as the interstitial. ", "HSE06": -4.03, "HISS": -5.26, "r²SCAN": -2.41}, {"member": "0.0 Å into the amorphous InGaZn₄O₇ from interface 1, amorphous InGaZn₄O₇ under amorphous Al₂O₃ (started beside O123)", "note": "In HSE06 these atoms have left their sites in the clean stack, by up to 2.5 Å: in charge +3, Zn61. The energies and levels of such a charge include that rearrangement. In HSE06's charge +3 the added atom has pushed one of the stack's own over 2 Å away. The place given is the added atom's, and the trap may lie several Å from it. A cell of twice the area moves HSE06's energy of charge +3 by +0.21 eV and +2 by -0.21 eV, so the values aren't converged to better than that.", "HSE06": -3.46, "HISS": -4.48, "r²SCAN": -1.9}, {"member": "0.0 Å into the amorphous InGaZn₄O₇ from interface 1, amorphous InGaZn₄O₇ under amorphous Al₂O₃ (started beside O255)", "note": "In HSE06 these atoms have left their sites in the clean stack, by up to 2.5 Å: in charge +3, Zn61. The energies and levels of such a charge include that rearrangement. In HSE06's charge +3 the added atom has pushed one of the stack's own over 2 Å away. The place given is the added atom's, and the trap may lie several Å from it. A cell of twice the area moves HSE06's energy of charge +3 by +0.20 eV, so the values aren't converged to better than that.", "HSE06": -3.56, "HISS": -4.55, "r²SCAN": -2.0}, {"member": "5.0 Å into the amorphous Al₂O₃ from interface 1, amorphous InGaZn₄O₇ under amorphous Al₂O₃ (started beside O101)", "HSE06": -3.6, "HISS": -4.67, "r²SCAN": -2.02}, {"member": "4.5 Å into the amorphous Al₂O₃ from interface 2, amorphous InGaZn₄O₇ over amorphous Al₂O₃ (started beside O250)", "note": "Its own record counts from the other face of amorphous InGaZn₄O₇, whose edge differs by -0.40 eV in HSE06. In HSE06 these atoms have left their sites in the clean stack, by up to 2.4 Å: in charge +3, Al160. The energies and levels of such a charge include that rearrangement. In HSE06's charge +3 the added atom has pushed one of the stack's own over 2 Å away. The place given is the added atom's, and the trap may lie several Å from it. In HSE06's charge +3 the atoms that have moved or rebonded reach nearly or right across the cell, so that form may need its own periodic images. ", "HSE06": -2.65, "HISS": -3.63, "r²SCAN": -1.11}], "agreement": {"margin": 0.05, "all methods": {"on_each_member's_sign": {"agree": 5, "disagree": 0}, "on_each_pair's_order": {"agree": 9, "disagree": 0, "too_close_to_tell": 1}}, "HISS against HSE06": {"on_each_member's_sign": {"agree": 5, "disagree": 0}, "on_each_pair's_order": {"agree": 9, "disagree": 0, "too_close_to_tell": 1}, "mean_difference": -1.06, "mean_absolute_difference_as_percent_of_the_mean_size": 30.6, "mean_absolute_difference_in_changes_between_members_as_percent_of_their_mean_size": 20.0}, "r²SCAN against HSE06": {"on_each_member's_sign": {"agree": 5, "disagree": 0}, "on_each_pair's_order": {"agree": 9, "disagree": 0, "too_close_to_tell": 1}, "mean_difference": 1.57, "mean_absolute_difference_as_percent_of_the_mean_size": 45.4, "mean_absolute_difference_in_changes_between_members_as_percent_of_their_mean_size": 6.2}}}, {"quantity": "the level +2/+1, in eV over the valence edge of amorphous InGaZn₄O₇", "methods_and_checks": ["Plane-wave PAW DFT, with waves that fade out about a cutoff of 510 eV and end at 561, the one k-point (¼, ¼, ¼) and 0.01 eV of Gaussian smearing. The meta-GGA r²SCAN and the screened hybrid HSE06 each relaxed all the atoms, at a fixed lattice. Each cell is a periodic stack of 200 to 350 atoms or so, and a charge's images are corrected for in a model of layered dielectrics. Each charge has the lowest form that a search found near that site with the charge kept at the defect. Where a level lies outside the stack's gap, one of its charges is only metastable, and may lie several eV over a form that gives its carrier to the bands. A layer's band edges are calculated apart, in the same functional on a k-mesh, and lined up by the potential at its inner atoms. They are the bulk material's, and lack a thin layer's confinement, though a monolayer's are those of the lone sheet. A crystal's have r²SCAN's shift from spin–orbit coupling, which nothing else has, and a glass's lie in the tails of its bands. Against 10 measured levels of dangling bonds at Si and SiC under SiO₂, HSE06 was 0.58 eV off on average (28% of the gap). That failed our check, as it did no better between like cases than predicting no change. On Si its +1/0 levels were on average 0.31 eV too low (28%), and its 0/−1 levels 0.13 eV too high (12%). On SiC those of a C adatom over a second-layer C, which may not be the measured centre, were 2.01 eV too high (62%). Against 46 measured levels of main-group defects in bulk crystals, placed in the middle of such stacks' channels, HSE06 gave a value for 43, and was 0.13 eV off on average (7% of the gap). That missed our marks, but beat predicting no change between like cases. Against 24 measured levels of transition metals placed likewise, HSE06 was 0.18 eV off on average (13% of the gap). That passed our check. Against 9 measured levels in insulators, which are less surely assigned, HSE06 gave a value for 7, and was 0.54 eV off on average (8% of the insulator's calculated gap), mostly too low. That missed our marks, but beat predicting no change between like cases. Against 36 measured valence offsets at insulators, HSE06 was 0.73 eV off on average (36% of their size), mostly too low. That missed our marks, but beat predicting no change between like cases. HSE06's isotropic hyperfine couplings were a median of 22% from 9 measured ones. That missed our marks, but beat predicting no change between like cases."], "members": [{"member": "in charge +2, 1.0 Å into the amorphous InGaZn₄O₇ from interface 1, amorphous InGaZn₄O₇ under amorphous Al₂O₃; in charge +1, 1.0 Å into the amorphous InGaZn₄O₇ from interface 1, amorphous InGaZn₄O₇ under amorphous Al₂O₃ (started beside O215)", "note": "In HSE06 these two charges are never the lowest together. In HSE06 these atoms have left their sites in the clean stack, by up to 2.0 Å: in charge +3, +2 and +1, Ga4. The energies and levels of such a charge include that rearrangement. In HSE06's charge +2 and +1 the stack has rebonded well beyond the defect, and an atom over 5 Å away has moved by over 1 Å. Its energy and levels include that rearrangement. In HSE06's charge +3, +2 and +1 the added atom has displaced one of the stack's own, which leaves Ga4 as the interstitial. ", "HSE06": 2.04, "HISS": 2.53, "TASK": 1.38, "r²SCAN": 1.25}, {"member": "in charge +2, 0.0 Å into the amorphous InGaZn₄O₇ from interface 1, amorphous InGaZn₄O₇ under amorphous Al₂O₃; in charge +1, 0.2 Å into the amorphous Al₂O₃ from interface 1, amorphous InGaZn₄O₇ under amorphous Al₂O₃ (started beside O123)", "note": "In HSE06 these two charges are never the lowest together. In HSE06 these atoms have left their sites in the clean stack, by up to 2.5 Å: in charge +3, Zn61. The energies and levels of such a charge include that rearrangement. In HSE06's charge +3 the added atom has pushed one of the stack's own over 2 Å away. The place given is the added atom's, and the trap may lie several Å from it. A cell of twice the area moves HSE06's energy of charge +3 by +0.21 eV and +2 by -0.21 eV, so the values aren't converged to better than that.", "HSE06": 1.89, "HISS": 2.32, "TASK": 1.26, "r²SCAN": 1.08}, {"member": "in charge +2, 0.0 Å into the amorphous InGaZn₄O₇ from interface 1, amorphous InGaZn₄O₇ under amorphous Al₂O₃; in charge +1, 0.2 Å into the amorphous Al₂O₃ from interface 1, amorphous InGaZn₄O₇ under amorphous Al₂O₃ (started beside O255)", "note": "In HSE06 these two charges are never the lowest together. In HSE06 these atoms have left their sites in the clean stack, by up to 2.5 Å: in charge +3, Zn61. The energies and levels of such a charge include that rearrangement. In HSE06's charge +3 the added atom has pushed one of the stack's own over 2 Å away. The place given is the added atom's, and the trap may lie several Å from it. A cell of twice the area moves HSE06's energy of charge +3 by +0.20 eV, so the values aren't converged to better than that.", "HSE06": 2.0, "HISS": 2.43, "TASK": 1.38, "r²SCAN": 1.19}, {"member": "in charge +2, 5.0 Å into the amorphous Al₂O₃ from interface 1, amorphous InGaZn₄O₇ under amorphous Al₂O₃; in charge +1, 4.7 Å into the amorphous Al₂O₃ from interface 1, amorphous InGaZn₄O₇ under amorphous Al₂O₃ (started beside O101)", "note": "In HSE06 these two charges are never the lowest together.", "HSE06": 2.02, "HISS": 2.64, "TASK": 1.38, "r²SCAN": 1.18}, {"member": "in charge +2, 4.5 Å into the amorphous Al₂O₃ from interface 2, amorphous InGaZn₄O₇ over amorphous Al₂O₃; in charge +1, 4.6 Å into the amorphous Al₂O₃ from interface 2, amorphous InGaZn₄O₇ over amorphous Al₂O₃ (started beside O250)", "note": "In HSE06 these two charges are never the lowest together. Its own record counts from the other face of amorphous InGaZn₄O₇, whose edge differs by -0.40 eV in HSE06. In HSE06 these atoms have left their sites in the clean stack, by up to 2.4 Å: in charge +3, Al160. The energies and levels of such a charge include that rearrangement. In HSE06's charge +3 the added atom has pushed one of the stack's own over 2 Å away. The place given is the added atom's, and the trap may lie several Å from it. In HSE06's charge +3 the atoms that have moved or rebonded reach nearly or right across the cell, so that form may need its own periodic images. ", "HSE06": 2.01, "HISS": 2.6, "TASK": 1.75, "r²SCAN": 1.23}], "agreement": {"margin": 0.05, "HISS against HSE06": {"on_each_member's_sign": {"agree": 5, "disagree": 0}, "on_each_pair's_order": {"agree": 4, "disagree": 0, "too_close_to_tell": 6}, "mean_difference": 0.512, "mean_absolute_difference_as_percent_of_the_mean_size": 25.7, "mean_absolute_difference_in_changes_between_members_as_percent_of_their_mean_size": 168.8}, "TASK against HSE06": {"on_each_member's_sign": {"agree": 5, "disagree": 0}, "on_each_pair's_order": {"agree": 4, "disagree": 0, "too_close_to_tell": 6}, "mean_difference": -0.562, "mean_absolute_difference_as_percent_of_the_mean_size": 28.2, "mean_absolute_difference_in_changes_between_members_as_percent_of_their_mean_size": 256.2}, "r²SCAN against HSE06": {"on_each_member's_sign": {"agree": 5, "disagree": 0}, "on_each_pair's_order": {"agree": 4, "disagree": 0, "too_close_to_tell": 6}, "mean_difference": -0.806, "mean_absolute_difference_as_percent_of_the_mean_size": 40.5, "mean_absolute_difference_in_changes_between_members_as_percent_of_their_mean_size": 43.8}}}, {"quantity": "the formation energy of charge +1, in eV, with atoms exchanged with their elements and the Fermi level at the valence edge of amorphous InGaZn₄O₇", "methods_and_checks": ["Plane-wave PAW DFT, with waves that fade out about a cutoff of 510 eV and end at 561, the one k-point (¼, ¼, ¼) and 0.01 eV of Gaussian smearing. The meta-GGA r²SCAN and the screened hybrid HSE06 each relaxed all the atoms, at a fixed lattice. Each cell is a periodic stack of 200 to 350 atoms or so, and a charge's images are corrected for in a model of layered dielectrics. Each charge has the lowest form that a search found near that site with the charge kept at the defect. Where a level lies outside the stack's gap, one of its charges is only metastable, and may lie several eV over a form that gives its carrier to the bands. A layer's band edges are calculated apart, in the same functional on a k-mesh, and lined up by the potential at its inner atoms. They are the bulk material's, and lack a thin layer's confinement, though a monolayer's are those of the lone sheet. A crystal's have r²SCAN's shift from spin–orbit coupling, which nothing else has, and a glass's lie in the tails of its bands. Against 10 measured levels of dangling bonds at Si and SiC under SiO₂, HSE06 was 0.58 eV off on average (28% of the gap). That failed our check, as it did no better between like cases than predicting no change. On Si its +1/0 levels were on average 0.31 eV too low (28%), and its 0/−1 levels 0.13 eV too high (12%). On SiC those of a C adatom over a second-layer C, which may not be the measured centre, were 2.01 eV too high (62%). Against 46 measured levels of main-group defects in bulk crystals, placed in the middle of such stacks' channels, HSE06 gave a value for 43, and was 0.13 eV off on average (7% of the gap). That missed our marks, but beat predicting no change between like cases. Against 24 measured levels of transition metals placed likewise, HSE06 was 0.18 eV off on average (13% of the gap). That passed our check. Against 9 measured levels in insulators, which are less surely assigned, HSE06 gave a value for 7, and was 0.54 eV off on average (8% of the insulator's calculated gap), mostly too low. That missed our marks, but beat predicting no change between like cases. Against 36 measured valence offsets at insulators, HSE06 was 0.73 eV off on average (36% of their size), mostly too low. That missed our marks, but beat predicting no change between like cases. HSE06's isotropic hyperfine couplings were a median of 22% from 9 measured ones. That missed our marks, but beat predicting no change between like cases."], "members": [{"member": "1.0 Å into the amorphous InGaZn₄O₇ from interface 1, amorphous InGaZn₄O₇ under amorphous Al₂O₃ (started beside O215)", "note": "In HSE06 these atoms have left their sites in the clean stack, by up to 2.0 Å: in charge +3, +2 and +1, Ga4. The energies and levels of such a charge include that rearrangement. In HSE06's charge +2 and +1 the stack has rebonded well beyond the defect, and an atom over 5 Å away has moved by over 1 Å. Its energy and levels include that rearrangement. In HSE06's charge +3, +2 and +1 the added atom has displaced one of the stack's own, which leaves Ga4 as the interstitial. ", "HSE06": -1.99, "HISS": -2.72, "r²SCAN": -1.16}, {"member": "0.2 Å into the amorphous Al₂O₃ from interface 1, amorphous InGaZn₄O₇ under amorphous Al₂O₃ (started beside O123)", "note": "In HSE06 these atoms have left their sites in the clean stack, by up to 2.5 Å: in charge +3, Zn61. The energies and levels of such a charge include that rearrangement. In HSE06's charge +3 the added atom has pushed one of the stack's own over 2 Å away. The place given is the added atom's, and the trap may lie several Å from it. A cell of twice the area moves HSE06's energy of charge +3 by +0.21 eV and +2 by -0.21 eV, so the values aren't converged to better than that.", "HSE06": -1.58, "HISS": -2.16, "r²SCAN": -0.82}, {"member": "0.2 Å into the amorphous Al₂O₃ from interface 1, amorphous InGaZn₄O₇ under amorphous Al₂O₃ (started beside O255)", "note": "In HSE06 these atoms have left their sites in the clean stack, by up to 2.5 Å: in charge +3, Zn61. The energies and levels of such a charge include that rearrangement. In HSE06's charge +3 the added atom has pushed one of the stack's own over 2 Å away. The place given is the added atom's, and the trap may lie several Å from it. A cell of twice the area moves HSE06's energy of charge +3 by +0.20 eV, so the values aren't converged to better than that.", "HSE06": -1.56, "HISS": -2.12, "r²SCAN": -0.81}, {"member": "4.7 Å into the amorphous Al₂O₃ from interface 1, amorphous InGaZn₄O₇ under amorphous Al₂O₃ (started beside O101)", "HSE06": -1.58, "HISS": -2.03, "r²SCAN": -0.84}, {"member": "4.6 Å into the amorphous Al₂O₃ from interface 2, amorphous InGaZn₄O₇ over amorphous Al₂O₃ (started beside O250)", "note": "Its own record counts from the other face of amorphous InGaZn₄O₇, whose edge differs by -0.40 eV in HSE06. In HSE06 these atoms have left their sites in the clean stack, by up to 2.4 Å: in charge +3, Al160. The energies and levels of such a charge include that rearrangement. In HSE06's charge +3 the added atom has pushed one of the stack's own over 2 Å away. The place given is the added atom's, and the trap may lie several Å from it. In HSE06's charge +3 the atoms that have moved or rebonded reach nearly or right across the cell, so that form may need its own periodic images. ", "HSE06": -0.62, "HISS": -1.04, "r²SCAN": 0.13}], "agreement": {"margin": 0.05, "all methods": {"on_each_member's_sign": {"agree": 4, "disagree": 1}, "on_each_pair's_order": {"agree": 7, "disagree": 0, "too_close_to_tell": 3}}, "HISS against HSE06": {"on_each_member's_sign": {"agree": 5, "disagree": 0}, "on_each_pair's_order": {"agree": 7, "disagree": 0, "too_close_to_tell": 3}, "mean_difference": -0.548, "mean_absolute_difference_as_percent_of_the_mean_size": 37.4, "mean_absolute_difference_in_changes_between_members_as_percent_of_their_mean_size": 27.2}, "r²SCAN against HSE06": {"on_each_member's_sign": {"agree": 4, "disagree": 1}, "on_each_pair's_order": {"agree": 7, "disagree": 0, "too_close_to_tell": 3}, "mean_difference": 0.766, "mean_absolute_difference_as_percent_of_the_mean_size": 52.3, "mean_absolute_difference_in_changes_between_members_as_percent_of_their_mean_size": 6.9}}}, {"quantity": "the level +3/+2, in eV over the valence edge of amorphous InGaZn₄O₇", "methods_and_checks": ["Plane-wave PAW DFT, with waves that fade out about a cutoff of 510 eV and end at 561, the one k-point (¼, ¼, ¼) and 0.01 eV of Gaussian smearing. The meta-GGA r²SCAN and the screened hybrid HSE06 each relaxed all the atoms, at a fixed lattice. Each cell is a periodic stack of 200 to 350 atoms or so, and a charge's images are corrected for in a model of layered dielectrics. Each charge has the lowest form that a search found near that site with the charge kept at the defect. Where a level lies outside the stack's gap, one of its charges is only metastable, and may lie several eV over a form that gives its carrier to the bands. A layer's band edges are calculated apart, in the same functional on a k-mesh, and lined up by the potential at its inner atoms. They are the bulk material's, and lack a thin layer's confinement, though a monolayer's are those of the lone sheet. A crystal's have r²SCAN's shift from spin–orbit coupling, which nothing else has, and a glass's lie in the tails of its bands. Against 10 measured levels of dangling bonds at Si and SiC under SiO₂, HSE06 was 0.58 eV off on average (28% of the gap). That failed our check, as it did no better between like cases than predicting no change. On Si its +1/0 levels were on average 0.31 eV too low (28%), and its 0/−1 levels 0.13 eV too high (12%). On SiC those of a C adatom over a second-layer C, which may not be the measured centre, were 2.01 eV too high (62%). Against 46 measured levels of main-group defects in bulk crystals, placed in the middle of such stacks' channels, HSE06 gave a value for 43, and was 0.13 eV off on average (7% of the gap). That missed our marks, but beat predicting no change between like cases. Against 24 measured levels of transition metals placed likewise, HSE06 was 0.18 eV off on average (13% of the gap). That passed our check. Against 9 measured levels in insulators, which are less surely assigned, HSE06 gave a value for 7, and was 0.54 eV off on average (8% of the insulator's calculated gap), mostly too low. That missed our marks, but beat predicting no change between like cases. Against 36 measured valence offsets at insulators, HSE06 was 0.73 eV off on average (36% of their size), mostly too low. That missed our marks, but beat predicting no change between like cases. HSE06's isotropic hyperfine couplings were a median of 22% from 9 measured ones. That missed our marks, but beat predicting no change between like cases."], "members": [{"member": "in charge +3, 1.0 Å into the amorphous InGaZn₄O₇ from interface 1, amorphous InGaZn₄O₇ under amorphous Al₂O₃; in charge +2, 1.0 Å into the amorphous InGaZn₄O₇ from interface 1, amorphous InGaZn₄O₇ under amorphous Al₂O₃ (started beside O215)", "note": "In HSE06 these two charges are never the lowest together. In HSE06 these atoms have left their sites in the clean stack, by up to 2.0 Å: in charge +3, +2 and +1, Ga4. The energies and levels of such a charge include that rearrangement. In HSE06's charge +2 and +1 the stack has rebonded well beyond the defect, and an atom over 5 Å away has moved by over 1 Å. Its energy and levels include that rearrangement. In HSE06's charge +3, +2 and +1 the added atom has displaced one of the stack's own, which leaves Ga4 as the interstitial. ", "HSE06": 3.77, "HISS": 4.37, "TASK": 3.1, "r²SCAN": 2.82}, {"member": "in charge +3, 1.0 Å into the amorphous InGaZn₄O₇ from interface 1, amorphous InGaZn₄O₇ under amorphous Al₂O₃; in charge +2, 0.0 Å into the amorphous InGaZn₄O₇ from interface 1, amorphous InGaZn₄O₇ under amorphous Al₂O₃ (started beside O123)", "note": "In HSE06 these two charges are never the lowest together. In HSE06 these atoms have left their sites in the clean stack, by up to 2.5 Å: in charge +3, Zn61. The energies and levels of such a charge include that rearrangement. In HSE06's charge +3 the added atom has pushed one of the stack's own over 2 Å away. The place given is the added atom's, and the trap may lie several Å from it. A cell of twice the area moves HSE06's energy of charge +3 by +0.21 eV and +2 by -0.21 eV, so the values aren't converged to better than that.", "HSE06": 3.09, "HISS": 3.67, "TASK": 2.64, "r²SCAN": 2.24}, {"member": "in charge +3, 1.0 Å into the amorphous InGaZn₄O₇ from interface 1, amorphous InGaZn₄O₇ under amorphous Al₂O₃; in charge +2, 0.0 Å into the amorphous InGaZn₄O₇ from interface 1, amorphous InGaZn₄O₇ under amorphous Al₂O₃ (started beside O255)", "note": "In HSE06 these two charges are never the lowest together. In HSE06 these atoms have left their sites in the clean stack, by up to 2.5 Å: in charge +3, Zn61. The energies and levels of such a charge include that rearrangement. In HSE06's charge +3 the added atom has pushed one of the stack's own over 2 Å away. The place given is the added atom's, and the trap may lie several Å from it. A cell of twice the area moves HSE06's energy of charge +3 by +0.20 eV, so the values aren't converged to better than that.", "HSE06": 2.99, "HISS": 3.6, "TASK": 2.53, "r²SCAN": 2.13}, {"member": "in charge +3, 4.0 Å into the amorphous Al₂O₃ from interface 1, amorphous InGaZn₄O₇ under amorphous Al₂O₃; in charge +2, 5.0 Å into the amorphous Al₂O₃ from interface 1, amorphous InGaZn₄O₇ under amorphous Al₂O₃ (started beside O101)", "note": "In HSE06 these two charges are never the lowest together.", "HSE06": 3.31, "HISS": 4.13, "TASK": 2.13, "r²SCAN": 2.25}, {"member": "in charge +3, 4.7 Å into the amorphous Al₂O₃ from interface 1, amorphous InGaZn₄O₇ under amorphous Al₂O₃; in charge +2, 4.5 Å into the amorphous Al₂O₃ from interface 2, amorphous InGaZn₄O₇ over amorphous Al₂O₃ (started beside O250)", "note": "In HSE06 these two charges are never the lowest together. Its own record counts from the other face of amorphous InGaZn₄O₇, whose edge differs by -0.40 eV in HSE06. In HSE06 these atoms have left their sites in the clean stack, by up to 2.4 Å: in charge +3, Al160. The energies and levels of such a charge include that rearrangement. In HSE06's charge +3 the added atom has pushed one of the stack's own over 2 Å away. The place given is the added atom's, and the trap may lie several Å from it. In HSE06's charge +3 the atoms that have moved or rebonded reach nearly or right across the cell, so that form may need its own periodic images. ", "HSE06": 4.89, "HISS": 5.62, "TASK": 3.86, "r²SCAN": 3.83}], "agreement": {"margin": 0.05, "HISS against HSE06": {"on_each_member's_sign": {"agree": 5, "disagree": 0}, "on_each_pair's_order": {"agree": 10, "disagree": 0}, "mean_difference": 0.668, "mean_absolute_difference_as_percent_of_the_mean_size": 18.5, "mean_absolute_difference_in_changes_between_members_as_percent_of_their_mean_size": 13.6}, "TASK against HSE06": {"on_each_member's_sign": {"agree": 5, "disagree": 0}, "on_each_pair's_order": {"agree": 8, "disagree": 2}, "mean_difference": -0.758, "mean_absolute_difference_as_percent_of_the_mean_size": 21.0, "mean_absolute_difference_in_changes_between_members_as_percent_of_their_mean_size": 45.3}, "r²SCAN against HSE06": {"on_each_member's_sign": {"agree": 5, "disagree": 0}, "on_each_pair's_order": {"agree": 9, "disagree": 0, "too_close_to_tell": 1}, "mean_difference": -0.956, "mean_absolute_difference_as_percent_of_the_mean_size": 26.5, "mean_absolute_difference_in_changes_between_members_as_percent_of_their_mean_size": 13.8}}}, {"quantity": "the level +3/+1, in eV over the valence edge of amorphous InGaZn₄O₇", "methods_and_checks": ["Plane-wave PAW DFT, with waves that fade out about a cutoff of 510 eV and end at 561, the one k-point (¼, ¼, ¼) and 0.01 eV of Gaussian smearing. The meta-GGA r²SCAN and the screened hybrid HSE06 each relaxed all the atoms, at a fixed lattice. Each cell is a periodic stack of 200 to 350 atoms or so, and a charge's images are corrected for in a model of layered dielectrics. Each charge has the lowest form that a search found near that site with the charge kept at the defect. Where a level lies outside the stack's gap, one of its charges is only metastable, and may lie several eV over a form that gives its carrier to the bands. A layer's band edges are calculated apart, in the same functional on a k-mesh, and lined up by the potential at its inner atoms. They are the bulk material's, and lack a thin layer's confinement, though a monolayer's are those of the lone sheet. A crystal's have r²SCAN's shift from spin–orbit coupling, which nothing else has, and a glass's lie in the tails of its bands. Against 10 measured levels of dangling bonds at Si and SiC under SiO₂, HSE06 was 0.58 eV off on average (28% of the gap). That failed our check, as it did no better between like cases than predicting no change. On Si its +1/0 levels were on average 0.31 eV too low (28%), and its 0/−1 levels 0.13 eV too high (12%). On SiC those of a C adatom over a second-layer C, which may not be the measured centre, were 2.01 eV too high (62%). Against 46 measured levels of main-group defects in bulk crystals, placed in the middle of such stacks' channels, HSE06 gave a value for 43, and was 0.13 eV off on average (7% of the gap). That missed our marks, but beat predicting no change between like cases. Against 24 measured levels of transition metals placed likewise, HSE06 was 0.18 eV off on average (13% of the gap). That passed our check. Against 9 measured levels in insulators, which are less surely assigned, HSE06 gave a value for 7, and was 0.54 eV off on average (8% of the insulator's calculated gap), mostly too low. That missed our marks, but beat predicting no change between like cases. Against 36 measured valence offsets at insulators, HSE06 was 0.73 eV off on average (36% of their size), mostly too low. That missed our marks, but beat predicting no change between like cases. HSE06's isotropic hyperfine couplings were a median of 22% from 9 measured ones. That missed our marks, but beat predicting no change between like cases."], "members": [{"member": "in charge +3, 1.0 Å into the amorphous InGaZn₄O₇ from interface 1, amorphous InGaZn₄O₇ under amorphous Al₂O₃; in charge +1, 1.0 Å into the amorphous InGaZn₄O₇ from interface 1, amorphous InGaZn₄O₇ under amorphous Al₂O₃ (started beside O215)", "note": "In HSE06 these atoms have left their sites in the clean stack, by up to 2.0 Å: in charge +3, +2 and +1, Ga4. The energies and levels of such a charge include that rearrangement. In HSE06's charge +2 and +1 the stack has rebonded well beyond the defect, and an atom over 5 Å away has moved by over 1 Å. Its energy and levels include that rearrangement. In HSE06's charge +3, +2 and +1 the added atom has displaced one of the stack's own, which leaves Ga4 as the interstitial. ", "HSE06": 2.91, "HISS": 3.45, "TASK": 2.24, "r²SCAN": 2.04}, {"member": "in charge +3, 1.0 Å into the amorphous InGaZn₄O₇ from interface 1, amorphous InGaZn₄O₇ under amorphous Al₂O₃; in charge +1, 0.2 Å into the amorphous Al₂O₃ from interface 1, amorphous InGaZn₄O₇ under amorphous Al₂O₃ (started beside O123)", "note": "In HSE06 these atoms have left their sites in the clean stack, by up to 2.5 Å: in charge +3, Zn61. The energies and levels of such a charge include that rearrangement. In HSE06's charge +3 the added atom has pushed one of the stack's own over 2 Å away. The place given is the added atom's, and the trap may lie several Å from it. A cell of twice the area moves HSE06's energy of charge +3 by +0.21 eV and +2 by -0.21 eV, so the values aren't converged to better than that.", "HSE06": 2.49, "HISS": 3.0, "TASK": 1.95, "r²SCAN": 1.66}, {"member": "in charge +3, 1.0 Å into the amorphous InGaZn₄O₇ from interface 1, amorphous InGaZn₄O₇ under amorphous Al₂O₃; in charge +1, 0.2 Å into the amorphous Al₂O₃ from interface 1, amorphous InGaZn₄O₇ under amorphous Al₂O₃ (started beside O255)", "note": "In HSE06 these atoms have left their sites in the clean stack, by up to 2.5 Å: in charge +3, Zn61. The energies and levels of such a charge include that rearrangement. In HSE06's charge +3 the added atom has pushed one of the stack's own over 2 Å away. The place given is the added atom's, and the trap may lie several Å from it. A cell of twice the area moves HSE06's energy of charge +3 by +0.20 eV, so the values aren't converged to better than that.", "HSE06": 2.49, "HISS": 3.02, "TASK": 1.96, "r²SCAN": 1.66}, {"member": "in charge +3, 4.0 Å into the amorphous Al₂O₃ from interface 1, amorphous InGaZn₄O₇ under amorphous Al₂O₃; in charge +1, 4.7 Å into the amorphous Al₂O₃ from interface 1, amorphous InGaZn₄O₇ under amorphous Al₂O₃ (started beside O101)", "HSE06": 2.66, "HISS": 3.39, "TASK": 1.75, "r²SCAN": 1.71}, {"member": "in charge +3, 4.7 Å into the amorphous Al₂O₃ from interface 1, amorphous InGaZn₄O₇ under amorphous Al₂O₃; in charge +1, 4.6 Å into the amorphous Al₂O₃ from interface 2, amorphous InGaZn₄O₇ over amorphous Al₂O₃ (started beside O250)", "note": "Its own record counts from the other face of amorphous InGaZn₄O₇, whose edge differs by -0.40 eV in HSE06. In HSE06 these atoms have left their sites in the clean stack, by up to 2.4 Å: in charge +3, Al160. The energies and levels of such a charge include that rearrangement. In HSE06's charge +3 the added atom has pushed one of the stack's own over 2 Å away. The place given is the added atom's, and the trap may lie several Å from it. In HSE06's charge +3 the atoms that have moved or rebonded reach nearly or right across the cell, so that form may need its own periodic images. ", "HSE06": 3.45, "HISS": 4.11, "TASK": 2.8, "r²SCAN": 2.53}], "agreement": {"margin": 0.05, "HISS against HSE06": {"on_each_member's_sign": {"agree": 5, "disagree": 0}, "on_each_pair's_order": {"agree": 9, "disagree": 0, "too_close_to_tell": 1}, "mean_difference": 0.594, "mean_absolute_difference_as_percent_of_the_mean_size": 21.2, "mean_absolute_difference_in_changes_between_members_as_percent_of_their_mean_size": 24.4}, "TASK against HSE06": {"on_each_member's_sign": {"agree": 5, "disagree": 0}, "on_each_pair's_order": {"agree": 7, "disagree": 2, "too_close_to_tell": 1}, "mean_difference": -0.66, "mean_absolute_difference_as_percent_of_the_mean_size": 23.6, "mean_absolute_difference_in_changes_between_members_as_percent_of_their_mean_size": 38.0}, "r²SCAN against HSE06": {"on_each_member's_sign": {"agree": 5, "disagree": 0}, "on_each_pair's_order": {"agree": 7, "disagree": 0, "too_close_to_tell": 3}, "mean_difference": -0.88, "mean_absolute_difference_as_percent_of_the_mean_size": 31.4, "mean_absolute_difference_in_changes_between_members_as_percent_of_their_mean_size": 14.1}}}]}